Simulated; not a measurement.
{"formula": "Cr(SeO3)2", "space_group": "P2_1/c", "property": "band gap", "method": {"name": "HSE06, without phonons or spin–orbit coupling", "program": "dft", "known_error": "In our tests on 44 magnetic insulators of 3d metals, HSE06 missed the measured gap, mostly an edge of absorption, by 0.7 eV on average, and was usually too wide."}, "notes": ["The least direct gap is taken within one spin.", "HSE06's band edges were sought on its k-mesh, at points where the ground state's bands lie at or near their edges, and where its own levels pointed to a narrower gap. So a place that symmetry doesn't fix is usually taken from those bands, and is only rough.", "HSE06 can hold up moments and open a false gap in a compound that is really a metal, as many with one d electron or a mixed valence are.", "Coordinates of k are in the reciprocal axes of the conventional cell.", "The remaining notes are on the crystal's structure and ground state.", "r²SCAN+U can choose the wrong magnetic order, or give one to a crystal that really has none."], "structure": {"cell": {"a": 5.13, "b": 6.894, "c": 8.921, "beta": 124.87}, "sites": [["Cr", "2a", 0, 0, 0], ["Se", "4e", 0.3106, 0.1722, 0.8003], ["O", "4e", 0.1909, 0.0906, 0.2414], ["O", "4e", 0.2882, 0.7107, 0.5907], ["O", "4e", 0.2967, 0.1623, 0.9867]], "relaxed_in": "r²SCAN+U (U = 1 eV on Cr)", "starting_structure": "a guess, made by putting other elements into another crystal's structure, and relaxing or resizing it with learned potentials"}, "values": {"band_gap_eV": 1.93, "gap_type": "indirect", "valence_top_at": "near k = (0, 0.33, 0)", "conduction_bottom_at": "zone-boundary point k = (0.5, 0, 0)", "least_direct_gap_eV": 2.02, "least_direct_gap_at": "near k = (0, 0.33, 0)", "sizes_of_the_largest_moments_within_atomic_spheres_μB": {"Cr": 1.72}}, "ground_state": {"method": "r²SCAN+U", "program": "dft", "energy_above_hull_meV_per_atom": 0, "band_gap_eV": 0.59, "magnetic_order": "ferromagnetic"}, "notes_on_the_results": {"notes": ["Both edges belong to the majority spin."]}, "run_times": {"this_property": ["HSE06 single point with band energies (18 atoms, 36 k-points, bands at 10 k-points, spin-polarised): 60 s on 16 vCPUs (AMD EPYC)."]}}